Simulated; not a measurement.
{"material": "amorphous Hf₄₈La₂₉Al₂₃ oxide", "nominal_atomic_percent": {"Al": 8.39, "Hf": 17.52, "La": 10.58, "O": 63.5}, "how_its_cells_were_made": "The learned potential PET-MAD-S 1.6 cooled 6 melts of about 99 atoms (starting temperature 4000 to 4500 K) at 88 to 99 K/ps, with its pressure corrected to DFT's, to 45% of their starting temperature, and then to 300 K in a few ps. VASP, in r²SCAN+rVV10 without spin, then relaxed each glass's atoms and volume at 0 K. Springs kept the hot anions from pairing. So fast a quench leaves more disorder than a real glass has, and the composition may really crystallise or unmix.", "cell": "Number 5 of 6. One cell's values scatter about the glass's.", "atoms_in_the_cell": {"Al": 8, "Hf": 17, "La": 10, "O": 61}, "structure": {"method": "A learned potential's quench, last relaxed in r²SCAN+rVV10 by our DFT code.", "cubic_cell_side_angstrom": 10.964, "positions_angstrom": {"Al": [[2.19, 5.56, 6.75], [7.95, 2.39, 6.51], [5.0, 9.34, 6.05], [1.83, 8.9, 6.57], [0.73, 0.06, 8.7], [4.67, 5.62, 10.29], [5.01, 8.64, 3.05], [9.24, 4.4, 8.61]], "Hf": [[9.24, 7.01, 10.87], [6.55, 6.3, 2.04], [1.87, 2.76, 7.53], [2.73, 1.17, 0.11], [9.56, 1.64, 3.09], [6.44, 8.02, 8.7], [8.79, 1.63, 9.37], [7.71, 7.81, 5.42], [10.29, 4.52, 5.3], [9.38, 3.91, 0.91], [2.51, 7.25, 2.1], [4.26, 5.35, 4.2], [6.87, 0.09, 3.87], [6.93, 3.51, 4.14], [9.85, 6.82, 3.07], [4.37, 1.76, 5.14], [1.82, 10.41, 3.51]], "La": [[5.77, 4.79, 7.37], [0.06, 9.68, 0.75], [5.72, 3.04, 0.69], [10.24, 7.32, 7.75], [1.63, 4.4, 10.55], [5.16, 0.39, 8.49], [6.74, 10.09, 0.58], [9.96, 10.65, 5.87], [2.9, 8.3, 9.53], [1.65, 3.24, 3.23]], "O": [[2.83, 2.94, 1.08], [6.13, 5.55, 0.26], [3.21, 6.2, 0.14], [6.21, 9.42, 7.31], [2.45, 5.45, 3.08], [3.62, 2.02, 7.05], [8.5, 5.76, 1.48], [10.3, 4.88, 7.33], [9.7, 6.68, 5.17], [5.31, 10.96, 5.44], [2.16, 10.65, 9.69], [7.13, 0.57, 9.62], [8.43, 3.87, 5.58], [10.77, 7.95, 10.03], [5.5, 10.3, 2.66], [10.31, 0.32, 9.82], [4.72, 3.97, 9.7], [1.39, 4.21, 5.85], [7.79, 6.94, 3.58], [7.94, 2.78, 0.01], [6.1, 5.12, 5.07], [5.75, 4.51, 2.7], [8.71, 5.9, 9.27], [8.2, 1.46, 4.79], [5.79, 1.92, 3.58], [8.3, 3.31, 2.66], [3.73, 3.46, 4.37], [2.68, 1.0, 4.3], [7.91, 3.33, 8.13], [8.77, 1.1, 7.39], [1.86, 0.19, 1.59], [9.35, 8.26, 1.52], [3.21, 8.92, 3.17], [10.67, 2.57, 1.63], [5.63, 8.33, 4.77], [4.92, 6.69, 8.91], [5.09, 9.3, 9.7], [1.11, 9.54, 5.16], [3.49, 9.29, 6.93], [10.59, 5.01, 3.32], [6.18, 2.6, 6.14], [4.67, 0.97, 10.85], [0.68, 9.5, 7.78], [2.17, 4.71, 8.28], [4.55, 6.86, 2.85], [7.04, 6.82, 7.12], [10.78, 0.01, 3.3], [7.8, 8.33, 10.09], [10.08, 3.37, 9.79], [8.95, 8.78, 6.76], [2.11, 8.54, 0.61], [10.7, 5.46, 0.41], [0.69, 7.79, 2.78], [0.66, 1.22, 7.36], [1.58, 7.18, 6.95], [8.07, 9.62, 4.56], [8.06, 0.44, 2.23], [3.79, 5.73, 6.11], [10.64, 2.6, 4.53], [1.95, 2.29, 9.5], [6.07, 8.16, 1.59]]}}, "density": {"method": "The volume that VASP's r²SCAN+rVV10 gave after the learned potential's quench.", "known_error": "It was 4% from the measured density (root mean square) in 45 oxide glasses and dense films.", "g_per_cm3": 7.07}, "thermal_conductivity": {"method": "Calculated by the harmonic theory of Allen and Feldman, in r²SCAN+rVV10 without spin, by our plane-wave PAW DFT code. That relaxed the cell's atoms again at its volume, to 0.003 eV/Å, and found its force constants by perturbation theory, at 500 eV and Γ. They were interpolated to 4×4×4 wavevectors, with the long-ranged forces of the Born charges. A mode's diffusivity sums its couplings to the others by the heat flux, and we gave that sum's delta function a Gaussian's standard deviation of 1.1 meV, which is four spacings of the lower half of the modes. The modes have Bose–Einstein statistics, and the structure is frozen at every temperature. Anharmonicity, the long free paths of sound waves, any electrons' heat and a film's interfaces are left out.", "known_error": "It usually reads low, and it failed its check on films. For about 55 bulk oxide glasses at room temperature, it gave a median 0.8 of the measured value, and 0.65 to 1.1 for eight in ten. About a quarter of those were measured as diffusivities, which we multiplied by our own heat capacities. For 19 oxide and nitride films the median was 0.8 too, but that range was 0.5 to 1.6, and it predicted the changes between one laboratory's films no better than assuming none. In–Zn and In–Ga–Zn oxides read 0.45 to 0.75, and no oxide of Hf or Zr could be checked. Other temperatures are nearly unchecked, and the cold values can be much lower still, as Si₃N₄'s was at 100 K.", "at_300_k_w_per_m_k": 0.743, "along_x_y_and_z_at_300_k_w_per_m_k": [0.743, 0.755, 0.73], "by_temperature_w_per_m_k": {"100 K": 0.377, "150 K": 0.513, "200 K": 0.615, "250 K": 0.689, "300 K": 0.743, "400 K": 0.81, "500 K": 0.848, "600 K": 0.87}}, "dielectric_response": {"method": "Perturbation theory in r²SCAN+rVV10 by our DFT code, on a shifted 2×2×2 mesh, with the ions' part from the harmonic modes at Γ. One soft mode can dominate that part in a cell.", "known_error": "These weren't themselves checked against measurements. In 356 oxide cells both constants were a median 2% above those of a method in VASP, whose static constant erred by about 25% against measured oxides. That one was 1.6 to 1.8 times too high for five of nine films with much La or Zr, and only 0.4 to 0.6 of the four highest measured constants, those of Nb₂O₅, SrTa₂O₆, LaLuO₃ and a bismuth borate.", "electronic_dielectric_constant": 3.89, "static_dielectric_constant": 17.0, "mean_born_charges_e": {"Al": 2.75, "Hf": 4.72, "La": 4.17, "O": -2.36}}, "run_times": ["r²SCAN+rVV10 relaxation, perturbation theory with a field and Allen–Feldman sums in our DFT code (96 atoms): 623 s on 16 vCPUs (AMD EPYC)."]}